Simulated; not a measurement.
{"formula": "Sb2O5", "space_group": "C2/c", "property": "a structure, formation energy and energy above competing phases from up to four learned potentials", "method": {"name": "a look by learned potentials, starting from the crystal as relaxed in r²SCAN", "program": "UPET 0.3.1; MACE 0.3.16; ASE 3.30", "run_in": "the learned potential PET-MAD", "as_run": ["Learned potentials relaxed the crystal again, with its symmetry kept, so the structure and all values here come from their relaxations and not from DFT's. They give no moments and no gap. This is PET-MAD's structure."], "in_general": "Up to four learned potentials, and not DFT, relax the crystal, its elements and its likeliest competing phases: PET-MAD 1.6 and PET-OMATPES, which learned r²SCAN, and PET-OMat and MACE-MPA-0, which learned PBE. The first that suits it gives the values. None has dispersion or tells magnetic orders apart. For nine in ten dense, nonmagnetic crystals, volume was within 1% of r²SCAN's, and energy above competing phases within 25 meV per atom. ASE relaxes each structure, and our own scripts compare their energies. A gas is taken as a solid, with a fixed correction to r²SCAN's gas in the potentials that learned that functional.", "caveats": ["This is the usual monoclinic Sb₂O₅. An early report has it as cubic."]}, "notes": ["potential | learned from | space group | volume (Å³ per atom) | formation energy (eV per atom) | height above the lowest mixture (meV per atom)", "Fixed settings of the potentials' relaxations of a crystal and its competing phases, unless a run says otherwise: BFGS moves the atoms and the cell together, in steps of up to 0.15 Å, until the forces are under 0.003 eV/Å or ten energies in a row lie within 0.04 meV per atom. It stops after 300 steps, or fewer in a cell of over 20 atoms, and has then settled only if its energy moved by under 2 meV per atom in the last fifth of those steps."], "values": {"volume_in_a_learned_potential_at_its_own_relaxed_structure_in_Å³_per_atom": 11.58, "formation_energy_in_a_learned_potential_at_its_own_relaxed_structures_in_eV_per_atom": -1.391, "energy_above_competing_phases_in_a_learned_potential_at_its_own_relaxed_structures_in_meV_per_atom": -124}, "structure": {"cell": {"a": 12.697, "b": 4.807, "c": 5.447, "beta": 103.74}, "sites": [["Sb", "8f", 0.1381, 0.241, 0.2805], ["O", "4e", 0, 0.4191, 0.25], ["O", "8f", 0.1029, 0.0848, 0.951], ["O", "8f", 0.2026, 0.4209, 0.6234]], "relaxed_in": "r²SCAN", "starting_structure": "a measured one from the Crystallography Open Database"}, "notes_on_the_results": {"notes": ["Learned potentials relaxed the crystal again, with its symmetry kept, so the structure and all values here come from their relaxations and not from DFT's. They give no moments and no gap. This is PET-MAD's structure.", "Relaxed Sb₂O₅: space group C2/c, 14 atoms in the primitive cell, 11.58 Å³ per atom, 6.63 g/cm³", "{\"group\": \"C2/c\", \"cell\": {\"a\": 12.704, \"b\": 4.815, \"c\": 5.456, \"beta\": 103.72}, \"sites\": [[\"Sb\", \"8f\", 0.138, 0.2408, 0.2801], [\"O\", \"4e\", 0, 0.4216, 0.25], [\"O\", \"8f\", 0.1023, 0.0859, 0.9498], [\"O\", \"8f\", 0.2027, 0.4194, 0.6242]]}", "Neighbours: Sb has 6 O at 1.90 to 2.11 Å [SbO₆ octahedron, uneven bonds, angles 77 to 96°]. O1 has 2 Sb at 1.93 Å (126° apart). O2 has 2 Sb at 1.90 and 1.93 Å (138° apart). O3 has 3 Sb (1 at 2.05, 1 at 2.10 and 1 at 2.11 Å). The shortest Sb–Sb distance is 3.26 Å.", "PET-MAD | r²SCAN | C2/c | 11.58 | −1.391 | −124", "PET-OMATPES | r²SCAN | C2/c | 11.49 | −1.437 | −121", "PET-OMat | PBE | C2/c | 12.07 | −1.237 | −69", "MACE-MPA-0 | PBE | C2/c | 11.97 | −1.189 | −58", "Each potential's energies are on its own scale. It relaxed the elements too, and the listed phases that were likeliest to compete: 8 compounds of other formulas. In PET-MAD the energy above these competing phases is −124 meV per atom, which is the height above the mixture.", "In PET-MAD, the lowest mixture is 86% SbO₂ (from the Materials Project, space group C2/c) and 14% elemental O (based on a solid in space group C2/m), by atoms. In PET-OMATPES, it is 79% Sb₃O₈ (from the Materials Project, space group P2/c) and 21% SbO₂ (from the Materials Project, space group C2/c), by atoms. In PET-OMat, it is 90% Sb₆O₁₃ (from the Materials Project, space group P2_1/m) and 10% elemental O (based on a solid in space group C2/m), by atoms. In MACE-MPA-0, it is 86% SbO₂ (from the Materials Project, space group Pna2_1) and 14% elemental O (based on a solid in space group Cmmm, relaxed from C2/m), by atoms.", "Relaxing the crystal took 12 steps in PET-MAD, 13 steps in PET-OMATPES (from PET-MAD's result), 17 steps in PET-OMat and 17 steps in MACE-MPA-0."]}, "run_times": {"this_calculation": ["The learned potentials MACE-MPA-0, PET-MAD, PET-OMat and PET-OMATPES, relaxation in each, 13 runs: from 23 s (2 atoms) to 2.2 min (66 atoms) on 4 vCPUs, summing to 11 min."]}}